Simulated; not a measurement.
{"formula": "Ba2GaF8", "space_group": "P-1", "property": "Raman spectrum", "method": {"name": "harmonic modes at Γ, from force constants by displacements in r²SCAN", "program": "The DFT code, with our own scripts for the modes and their symmetries", "known_error": "In our tests on 8 metals, half of 23 measured Raman lines were met within 2.1%, but three were 13 to 15% off."}, "notes": ["Only a few kinds of bond are examined in naming a mode's motion, so it may also stretch others.", "The lines' areas aren't calculated.", "Scattering by magnons is left out.", "The k-points can move a metal's low modes far: in our tests a denser mesh raised one by half in one metal, and made a large imaginary one real in another.", "Wavevectors q are in the reciprocal axes of the conventional cell.", "The remaining notes are on the crystal's structure and ground state.", "r²SCAN can give a metal moments that are too large, or that the real one lacks, and can choose the wrong order."], "caution": "Some of these results are doubtful; see the notes after them.", "structure": {"cell": {"a": 4.833, "b": 4.963, "c": 7.27, "alpha": 103.61, "beta": 105.49, "gamma": 94.97}, "sites": [["Ba", "2i", 0.294, 0.3308, 0.6906], ["Ga", "1a", 0, 0, 0], ["F", "2i", 0.0111, 0.7954, 0.7416], ["F", "2i", 0.1759, 0.7474, 0.1292], ["F", "2i", 0.3011, 0.7687, 0.5132], ["F", "2i", 0.3586, 0.2233, 0.0447]], "relaxed_in": "r²SCAN", "starting_structure": "a calculated one from the Alexandria database"}, "values": {"lines_allowed_by_symmetry": 15, "strongest_line_cm-1": null, "strongest_line_percent_of_area": null, "strongest_line_efficiency_1e-9_per_cm_per_sr": null, "total_efficiency_1e-9_per_cm_per_sr": null, "lines": [{"frequency_cm-1": 70, "symmetry": "Ag", "kinetic_energy_and_motion": "Ba 63%, F 37%"}, {"frequency_cm-1": 79, "symmetry": "Ag", "kinetic_energy_and_motion": "Ba 82%, F 18%"}, {"frequency_cm-1": 101, "symmetry": "Ag", "kinetic_energy_and_motion": "F 57%, Ba 43%"}, {"frequency_cm-1": 105, "symmetry": "Ag", "kinetic_energy_and_motion": "Ba 69%, F 31%"}, {"frequency_cm-1": 123, "symmetry": "Ag", "kinetic_energy_and_motion": "F 87%"}, {"frequency_cm-1": 145, "symmetry": "Ag", "kinetic_energy_and_motion": "F 86%"}, {"frequency_cm-1": 157, "symmetry": "Ag", "kinetic_energy_and_motion": "F 93%; turns GaF₆ groups"}, {"frequency_cm-1": 173, "symmetry": "Ag", "kinetic_energy_and_motion": "F 97%"}, {"frequency_cm-1": 214, "symmetry": "Ag", "kinetic_energy_and_motion": "F 97%"}, {"frequency_cm-1": 251, "symmetry": "Ag", "kinetic_energy_and_motion": "F 99%; bends GaF₆ groups"}, {"frequency_cm-1": 271, "symmetry": "Ag", "kinetic_energy_and_motion": "F 99%; bends GaF₆ groups"}, {"frequency_cm-1": 297, "symmetry": "Ag", "kinetic_energy_and_motion": "F 100%; bends GaF₆ groups"}, {"frequency_cm-1": 323, "symmetry": "Ag", "kinetic_energy_and_motion": "F 100%; stretches Ga–F antisymmetrically"}, {"frequency_cm-1": 376, "symmetry": "Ag", "kinetic_energy_and_motion": "F 100%; stretches Ga–F antisymmetrically"}, {"frequency_cm-1": 529, "symmetry": "Ag", "kinetic_energy_and_motion": "F 100%; stretches Ga–F symmetrically"}], "optical_modes_by_where_symmetry_allows_them": {"Raman": "15Ag", "infrared": "15Au"}}, "ground_state": {"method": "r²SCAN", "program": "dft", "energy_above_hull_meV_per_atom": 68, "magnetic_order": "ferromagnetic"}, "notes_on_the_results": {"notes": ["In r²SCAN the crystal has no gap, so any laser would be in resonance.", "Its harmonic spectrum, by frozen waves, has a mode of 51i cm⁻¹ at q = (0, 1/2, 1/2), so the crystal may distort at 0 K, and all of this is for the undistorted structure. r²SCAN can invent an imaginary mode in a magnetic metal: in our test it gave a stable ferromagnet (hcp Co) a large one, in two programs.", "The remaining notes are on the crystal's structure and ground state.", "The ground state's Fermi level lies about 0.2 eV below a gap of about 7.4 eV, with 1 hole between them for every 11 atoms. The crystal's carriers and moments are those of holes in its anions' p bands. A functional without exact exchange spreads such holes too far, and so can a hybrid on the same symmetric structure. A real crystal would probably trap them, on single anions or in bonds between two, and not be a magnetic metal."]}, "run_times": {"this_property": ["r²SCAN finite-difference Γ-point phonons with their ground state (11 atoms, 630 k-points, spin-polarised): 65 min on 16 vCPUs (Intel Xeon)."]}}